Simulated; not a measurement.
{"formula": "Mg2IrP", "space_group": "Amm2", "property": "Mössbauer parameters", "of": {"nucleus": "193Ir"}, "method": {"name": "r²SCAN", "program": "dft", "known_error": "These runs use's own PAW data, which differ from the ground state's."}, "notes": ["Spin–orbit coupling is left out, which can move the gradients at and beside Ir. In our tests it moved some heavy elements' by next to nothing, and Bi's in Bi₂Se₃ by over half."], "structure": {"cell": {"a": 3.492, "b": 4.057, "c": 9.791}, "sites": [["Mg", "2a", 0, 0, 0], ["Mg", "2b", 0.5, 0, 0.2992], ["Ir", "2a", 0, 0, 0.717], ["P", "2b", 0.5, 0, 0.5723]], "relaxed_in": "r²SCAN", "starting_structure": "a calculated one from the Alexandria database"}, "values": {"sites": {"Ir": {"isomer_shift_mm_per_s": 0.54, "quadrupole_splitting_mm_per_s": -2.75, "Vzz_1e21_V_per_m2": -16.9, "asymmetry": 0.59, "Vzz_axis": "along c"}}}, "ground_state": {"method": "r²SCAN", "program": "dft", "energy_above_hull_meV_per_atom": 104, "magnetic_order": "none"}, "notes_on_the_results": {"notes": ["The parameters are for atoms at rest. Velocities are for the γ ray of 73 keV. The splitting has the sign of eQVzz, for the ground level's tabulated quadrupole moment Q of +751 mb (Stone, IAEA, INDC(NDS)-0833, 2021).", "By Löwdin's projections in the DFT code, Ir's d orbitals hold 8.49 electrons, and dxy + dx²−y² − (dxz + dyz)/2 − dz² is +0.08, with z along the axis of Vzz. These counts move charge from anions to cations, so they compare only between sites with like neighbours, and to about 0.03 electron. A positive imbalance makes Vzz more positive, but uneven p orbitals, which aren't counted, often outweigh it.", "The isomer shift is against Ir metal, from the density at the nucleus by a straight line that is fitted to the measured shifts of 7 sites. So few sites make the known error itself unsure, and five of them are complex ions, which we calculated in salts of our own choice."]}, "run_times": {"this_property": ["r²SCAN single point with electric field gradients (4 atoms, 14,720 k-points): 3.0 min on 4 vCPUs (Intel Xeon).", "r²SCAN single point with electric field gradients on a coarser k-mesh as a check (4 atoms, 5,760 k-points): 1.8 min on 4 vCPUs (Intel Xeon).", "r²SCAN single point (4 atoms, 2,940 k-points): 38 s on 4 vCPUs (AMD EPYC).", "Together these used 21 vCPU-minutes."]}}